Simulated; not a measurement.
{"formula": "MgAuSn", "space_group": "F-43m", "property": "surface energy and work function", "of": {"face": "(1 1 0)", "termination": "MgAuSn, with MgAuSn at 2.28 Å beneath it as cut"}, "method": {"name": "r²SCAN on a slab", "program": "dft", "known_error": "In our r²SCAN tests, work functions were 0.2 eV too low on average and up to 0.7 (37 faces of 16 crystals), and five elements' mean surface energies within 21% of measurement; compounds' are untested."}, "notes": ["The surface stress is rough: in our test on one face of a metal, it went from 0.8 to 1.9 N/m with the mesh and the thickness.", "The cut breaks 13.6 Mg–Sn (3.22 Å), 6.8 Au–Sn (2.79 Å) and 6.8 Mg–Au (2.79 Å) bonds per nm², for the two new faces together.", "The slab is bare and stoichiometric. A learned potential (PET-OMat) chose its cut and starting positions, from which r²SCAN relaxed it. A reconstruction may have been missed, and no other thickness was tried.", "The values leave out spin–orbit coupling."], "structure": {"cell": {"a": 6.439}, "sites": [["Mg", "4a", 0, 0, 0], ["Au", "4c", 0.25, 0.25, 0.25], ["Sn", "4b", 0.5, 0.5, 0.5]], "relaxed_in": "r²SCAN", "starting_structure": "a measured one from the Crystallography Open Database", "slab": {"atoms": 21, "thickness_A": 15.9, "surface_cell": {"a": 4.55, "b": 6.44, "gamma": 90.0}}}, "values": {"surface_energy_J_per_m2": 0.9, "work_function_eV": 4.37, "tensile_surface_stress_averaged_over_directions_N_per_m": 0.8, "outer_atoms_move_out_from_slab_middle_A": {"Mg": -0.16, "Au": -0.12, "Sn": 0.16}}, "ground_state": {"method": "r²SCAN", "program": "dft", "energy_above_hull_meV_per_atom": 0, "magnetic_order": "none"}, "run_times": {"this_property": ["The learned potential PET-OMat, first guess at the structure, which DFT may not use (3 atoms): 10 s on 4 vCPUs (Intel Xeon).", "The learned potential PET-OMat, screening and relaxations of candidate slabs, 3 runs (at most 112 atoms): from 33 s (1 face) to 78 s (8 faces) on 16 vCPUs, summing to 2.8 min.", "r²SCAN relaxation in a fixed cell, 4 runs (cell with vacuum, 4 steps): from 10 s (12 atoms, 64 k-points) to 52 s (30 atoms, 36 k-points) on 16 vCPUs (AMD EPYC), summing to 2.3 min.", "r²SCAN single point, 5 runs: from 32 s (12 atoms, 144 k-points, cell with vacuum) to 76 s (3 atoms, 3,132 k-points) on 4 vCPUs (AMD EPYC), summing to 4.4 min.", "r²SCAN single point, 3 runs (cell with vacuum): from 25 s (15 atoms, 144 k-points) to 67 s (21 atoms, 108 k-points) on 16 vCPUs (AMD EPYC), summing to 2.3 min.", "Together these used 2.3 vCPU-hours.", "These runs were for 4 cuts of its faces together."]}}